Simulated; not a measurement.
{"formula": "LiCa2Zn2P3", "space_group": "P6_3/mmc", "property": "relaxed structure and formation energy", "method": {"name": "r²SCAN", "program": "dft", "known_error": "On compounds other than oxides and halides in our tests, it missed measured formation enthalpies by 0.06 eV per atom and volumes by 1.6% on average. Its competing phases and elements may have used any of our builds. Put on one zero, their energies agreed within 0.13 meV per atom in nine of ten, but about one magnetic run in fifty ended in another state."}, "notes": ["A learned potential took the relaxation's first steps, and DFT finished it. No distortion of lower symmetry was looked for, except any that an order of spins or orbitals brings, so the crystal may be unstable against one.", "The hull is built from a list of measured and predicted phases of these elements, in the same method. Most of those were relaxed by a learned potential and then loosely by DFT, which in a few left the potential's cell as it was.", "A label such as P1 counts that element's sites, in the structure's order.", "The formation energy is relative to bcc Li, fcc Ca, hcp Zn and black P (measured enthalpies usually start from red P or else from white P, which lies higher).", "Our list of phases has no other structure of this formula, so none was compared.", "The gap in r²SCAN is typically 20 to 30% too narrow, by our tests."], "structure": {"cell": {"a": 4.089, "c": 21.061}, "sites": [["Li", "2c", "1/3", "2/3", 0.25], ["Ca", "4e", 0, 0, 0.1594], ["Zn", "4f", "1/3", "2/3", 0.5432], ["P", "2d", "1/3", "2/3", 0.75], ["P", "4f", "1/3", "2/3", 0.0758]], "relaxed_in": "r²SCAN", "before_relaxation": {"source": "a calculated one, made by putting other elements into a structure from the Materials Project or the Crystallography Open Database and relaxing it with the learned potential PET-OMat", "space_group": "P6_3/mmc", "cell": {"a": 4.118, "c": 21.11}, "sites": [["Li", "2c", "1/3", "2/3", 0.25], ["Ca", "4e", 0, 0, 0.1594], ["Zn", "4f", "1/3", "2/3", 0.5437], ["P", "2d", "1/3", "2/3", 0.75], ["P", "4f", "1/3", "2/3", 0.0762]]}}, "values": {"formation_energy_eV_per_atom": -0.958, "energy_above_hull_meV_per_atom": 21, "cohesive_energy_eV_per_atom": 3.31, "band_gap_eV": 1.14, "gap_is_direct": true, "least_direct_gap_eV": 1.14, "density_g_per_cm3": 3.38, "volume_Å3_per_atom": 19.06, "magnetic_order": "none", "dimensions_of_bonding": 3, "is_polar": false, "nearest_neighbours_Å": {"Li–P": 2.36, "Zn–P": 2.46, "Ca–P": 2.95}, "neighbours": {"Li": "3 P at 2.36 Å [LiP₃ trigonal plane]", "Ca": "6 P (3 at 2.95 and 3 at 3.03 Å) and 3 Li at 3.03 Å [CaP₆ octahedron, angles 85 to 94°]", "Zn": "4 P (3 at 2.46 and 1 at 2.51 Å) and 3 Zn at 2.98 Å [ZnP₄ tetrahedron, angles 106 to 113°]", "P1": "3 Li at 2.36 Å and 6 Ca at 3.03 Å", "P2": "4 Zn (3 at 2.46 and 1 at 2.51 Å) and 3 Ca at 2.95 Å"}, "shortest_distances_of_other_pairs_Å": {"Ca–Zn": 3.4, "Ca–Ca": 3.81}, "lowest_mixture_of_other_formulas": [{"formula": "CaZn2P2", "space_group": "P-3m1", "share_of_atoms": 0.625, "formation_energy_eV_per_atom": -0.847, "structure_is_from": "the Materials Project"}, {"formula": "LiCaP", "space_group": "Pnma", "share_of_atoms": 0.375, "formation_energy_eV_per_atom": -1.2, "structure_is_from": "the Materials Project"}], "energy_above_that_mixture_meV_per_atom": 21}, "notes_on_the_results": {"notes": ["Through its 3 P, Li shares edges with 6 Ca, and corners with 6 Li (Li–P–Li 120°) and 6 Ca. Through its 6 P, Ca shares a face with 1 Ca, edges with 3 Li, 6 Ca and 3 Zn, and corners with 3 Li, 6 Ca (Ca–P–Ca 134°) and 6 Zn. Through its 4 P, Zn shares edges with 3 Ca and 3 Zn, and corners with 6 Ca and 6 Zn (Zn–P–Zn 113°).", "No moments survive from a start with parallel spins.", "The band gap is direct, at Γ."]}, "run_times": {"relaxation_and_ground_state": ["r²SCAN single point, 2 runs (16 atoms): 10 s (162 k-points) and 14 s (72 k-points, spin-polarised) on 4 vCPUs (AMD EPYC).", "r²SCAN relaxation (16 atoms, 72 k-points, 4 steps): 17 s on 4 vCPUs (Intel Xeon).", "r²SCAN single point with band energies, 2 runs (16 atoms, 72 k-points): 12 s (bands at 3 k-points) and 18 s (bands at 32 k-points) on 4 vCPUs (Intel Xeon).", "Together these used 4.7 vCPU-minutes."]}}